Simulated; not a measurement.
{"formula": "CeGaBr", "space_group": "P-3m1", "property": "band gap", "method": {"name": "HSE06, without phonons or spin–orbit coupling", "program": "dft", "known_error": "We have no test on such magnets, and in our tests on 44 magnetic insulators of 3d metals HSE06 missed the measured gap by 0.7 eV on average."}, "notes": ["Whether the gap is direct is judged in the zone of the magnetic cell, which is twice as large as the crystal's primitive cell and folds its bands.", "The remaining notes are on the crystal's structure and ground state.", "r²SCAN leaves the 4f electron of trivalent Ce at the Fermi level, which can make an insulator a metal. A partly filled 4f shell has several states in r²SCAN, and a calculation can end in one that is up to 0.1 eV per atom above the lowest.", "r²SCAN+rVV10 can choose the wrong magnetic order, or give one to a crystal that really has none."], "caution": "The crystal's structure or ground state is in some doubt; see the notes after the results.", "values": {"band_gap_eV": 0.12, "gap_type": "indirect", "least_direct_gap_eV": 0.35}, "structure": {"cell": {"a": 4.241, "c": 10.931}, "sites": [["Ce", "2c", 0, 0, 0.195], ["Ga", "2d", "1/3", "2/3", 0.0287], ["Br", "2d", "1/3", "2/3", 0.6386]], "relaxed_in": "r²SCAN+rVV10", "starting_structure": "a calculated one from the Open Quantum Materials Database"}, "ground_state": {"method": "r²SCAN+rVV10", "program": "dft", "energy_above_hull_meV_per_atom": 0, "band_gap_eV": 0.13, "magnetic_order": "antiferromagnetic", "kind_of_order_is_decided_in_this_method": false}, "notes_on_the_results": {"notes": ["The remaining notes are on the crystal's structure and ground state.", "The magnetic order is undecided, since the states that were compared may fill their orbitals differently."]}, "run_times": {"this_property": ["HSE06 single point with band energies, with its SCF unconverged, 3 runs (12 atoms, 30 k-points, bands at 8 k-points, spin-polarised): 2.4 to 5.6 min each on 16 vCPUs (Intel Xeon), summing to 11 min.", "HSE06 single point with band energies, 4 runs (12 atoms, 30 k-points, bands at 8 k-points, spin-polarised): 9.7 to 15 min each on 16 vCPUs (Intel Xeon), summing to 49 min.", "PBEsol+U single point, 3 runs (12 atoms, 8 k-points, spin-polarised): 13 to 68 s each on 4 vCPUs, summing to 2.2 min.", "PBEsol+U search for the lowest filling of the orbitals (12 atoms, 8 k-points, spin-polarised, light settings): 7.8 min on 4 vCPUs (Intel Xeon 6975P-C).", "Together these used 17 vCPU-hours."]}}